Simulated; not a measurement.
{"material": "amorphous Al₇₁P₂₉ oxide", "nominal_atomic_percent": {"Al": 25.45, "O": 64.16, "P": 10.39}, "how_its_cells_were_made": "The learned potential PET-MAD-S 1.6 cooled 6 melts of about 100 atoms (starting temperature 3700 to 4400 K) at 82 to 96 K/ps, with its pressure corrected to DFT's, to 45% of their starting temperature, and then to 300 K in a few ps. VASP, in r²SCAN+rVV10 without spin, then relaxed each glass's atoms and volume at 0 K. Springs kept the hot anions from pairing. So fast a quench leaves more disorder than a real glass has, and the composition may really crystallise or unmix.", "cell": "Number 1 of 6. One cell's values scatter about the glass's.", "atoms_in_the_cell": {"Al": 26, "O": 64, "P": 10}, "structure": {"method": "A learned potential's quench, last relaxed in r²SCAN+rVV10 by our DFT code.", "cubic_cell_side_angstrom": 10.45, "positions_angstrom": {"Al": [[1.02, 1.7, 4.26], [8.63, 1.44, 2.8], [4.03, 4.1, 0.57], [2.9, 8.53, 7.78], [9.16, 6.22, 5.51], [4.05, 1.02, 9.8], [1.2, 4.12, 9.04], [10.35, 8.81, 9.09], [5.08, 1.81, 5.0], [3.47, 5.23, 3.26], [0.86, 1.11, 9.43], [6.79, 7.17, 6.94], [10.38, 10.23, 1.94], [0.57, 2.7, 1.42], [3.57, 2.13, 2.36], [0.61, 3.97, 6.34], [3.61, 4.11, 6.52], [2.47, 6.29, 0.02], [8.09, 7.99, 1.68], [4.85, 7.37, 1.76], [8.94, 8.74, 4.48], [0.98, 7.49, 6.26], [3.99, 7.0, 5.23], [6.39, 6.62, 3.97], [8.47, 4.63, 8.07], [2.47, 1.39, 6.82]], "O": [[5.68, 6.79, 5.66], [5.89, 6.91, 8.42], [2.09, 4.03, 7.41], [3.0, 10.08, 0.03], [8.48, 4.34, 5.49], [7.89, 7.29, 4.59], [2.69, 4.59, 9.96], [1.78, 2.18, 2.62], [8.1, 2.86, 3.53], [1.83, 7.89, 0.56], [6.91, 8.93, 6.88], [1.14, 8.42, 7.94], [5.68, 0.4, 5.87], [1.01, 2.05, 6.04], [0.6, 5.66, 10.14], [9.84, 5.89, 3.79], [7.68, 9.21, 0.44], [4.92, 4.37, 7.63], [0.4, 5.79, 6.16], [7.14, 3.48, 8.25], [3.42, 7.11, 9.1], [0.62, 3.76, 4.43], [3.72, 2.22, 0.6], [2.82, 7.26, 6.53], [7.83, 0.93, 9.7], [3.74, 8.71, 2.0], [1.59, 9.82, 2.1], [9.79, 1.43, 1.42], [9.89, 1.37, 8.34], [1.75, 5.57, 3.03], [3.83, 5.99, 1.17], [0.25, 10.09, 10.28], [5.33, 7.92, 0.11], [4.69, 1.42, 3.41], [9.2, 9.01, 2.67], [6.76, 4.91, 3.73], [6.34, 3.01, 5.29], [5.52, 4.11, 10.06], [6.57, 7.44, 2.35], [3.75, 2.38, 6.04], [3.52, 5.13, 5.09], [9.17, 6.67, 1.21], [3.98, 3.85, 2.39], [10.06, 0.74, 3.69], [5.06, 2.06, 8.66], [2.75, 10.03, 6.58], [3.94, 8.83, 4.74], [7.3, 0.82, 1.77], [1.46, 8.65, 4.86], [4.55, 6.64, 3.46], [4.52, 9.04, 8.38], [8.62, 5.09, 9.8], [2.43, 1.18, 8.59], [0.87, 2.71, 10.16], [9.78, 8.0, 5.81], [10.13, 4.01, 7.91], [9.47, 7.38, 9.36], [10.39, 4.17, 2.07], [2.38, 0.48, 4.41], [8.95, 9.54, 8.31], [7.71, 0.86, 7.17], [5.59, 0.21, 0.05], [7.9, 10.15, 4.93], [8.17, 6.13, 7.13]], "P": [[7.42, 3.8, 4.53], [8.63, 0.55, 8.4], [7.03, 0.14, 0.43], [4.87, 7.74, 9.16], [2.65, 9.57, 5.03], [2.57, 9.13, 1.15], [0.41, 4.89, 3.34], [5.66, 3.48, 8.66], [9.56, 6.17, 10.27], [7.01, 10.24, 6.17]]}}, "density": {"method": "The volume that VASP's r²SCAN+rVV10 gave after the learned potential's quench.", "known_error": "It was 4% from the measured density (root mean square) in 45 oxide glasses and dense films.", "g_per_cm3": 2.96}, "thermal_conductivity": {"method": "Calculated by the harmonic theory of Allen and Feldman, in r²SCAN+rVV10 without spin, by our plane-wave PAW DFT code. That relaxed the cell's atoms again at its volume, to 0.003 eV/Å, and found its force constants by perturbation theory, at 500 eV and Γ. They were interpolated to 4×4×4 wavevectors, with the long-ranged forces of the Born charges. A mode's diffusivity sums its couplings to the others by the heat flux, and we gave that sum's delta function a Gaussian's standard deviation of 1.6 meV, which is four spacings of the lower half of the modes. The modes have Bose–Einstein statistics, and the structure is frozen at every temperature. Anharmonicity, the long free paths of sound waves, any electrons' heat and a film's interfaces are left out.", "known_error": "It usually reads low, and it failed its check on films. For about 55 bulk oxide glasses at room temperature, it gave a median 0.8 of the measured value, and 0.65 to 1.1 for eight in ten. About a quarter of those were measured as diffusivities, which we multiplied by our own heat capacities. For 19 oxide and nitride films the median was 0.8 too, but that range was 0.5 to 1.6, and it predicted the changes between one laboratory's films no better than assuming none. In–Zn and In–Ga–Zn oxides read 0.45 to 0.75, and no oxide of Hf or Zr could be checked. Other temperatures are nearly unchecked, and the cold values can be much lower still, as Si₃N₄'s was at 100 K.", "at_300_k_w_per_m_k": 1.12, "along_x_y_and_z_at_300_k_w_per_m_k": [1.12, 1.1, 1.16], "by_temperature_w_per_m_k": {"100 K": 0.477, "150 K": 0.714, "200 K": 0.893, "250 K": 1.03, "300 K": 1.12, "400 K": 1.25, "500 K": 1.33, "600 K": 1.37}}, "dielectric_response": {"method": "Perturbation theory in r²SCAN+rVV10 by our DFT code, on a shifted 2×2×2 mesh, with the ions' part from the harmonic modes at Γ. One soft mode can dominate that part in a cell.", "known_error": "These weren't themselves checked against measurements. In 356 oxide cells both constants were a median 2% above those of a method in VASP, whose static constant erred by about 25% against measured oxides. That one was 1.6 to 1.8 times too high for five of nine films with much La or Zr, and only 0.4 to 0.6 of the four highest measured constants, those of Nb₂O₅, SrTa₂O₆, LaLuO₃ and a bismuth borate.", "electronic_dielectric_constant": 2.6, "static_dielectric_constant": 7.06, "mean_born_charges_e": {"Al": 2.81, "O": -1.69, "P": 3.53}}, "run_times": ["r²SCAN+rVV10 relaxation, perturbation theory with a field and Allen–Feldman sums in our DFT code (100 atoms): 303 s on 16 vCPUs (AMD EPYC)."]}